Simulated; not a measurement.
{"formula": "Mg2ZrCo", "space_group": "P4mm", "property": "Bader charges", "method": {"name": "r²SCAN, with Bader's analysis of the density", "program": "our DFT code", "known_error": "In our tests on over 100 crystals, our DFT code's and VASP's mean charges of an element differed by 0.01 e in the median, and by about 0.3 e at most, in perchlorates, where our DFT code's match a calculation with all the electrons."}, "notes": ["Sites are numbered by element in the order of the structure's list, and are given only where an element's atoms differ by 0.05 e or more.", "A Bader charge is not an oxidation state: in a salt it's usually smaller, and in an alloy it also counts how the atoms share the space.", "Our own script averages the atoms' charges, and gives any maximum of the density on a bond between two like atoms of a non-metal or metalloid to those atoms.", "Electrons between the atoms, as in an electride, count as an atom's unless the density has a maximum there.", "The remaining notes are on the crystal's structure and ground state.", "r²SCAN puts the magnetic metals Cr, Fe and Co too low in energy beside many of their compounds, so one that has been made can seem unstable, most of all where that element is among its competing phases.", "r²SCAN can give a metal moments that are too large, or that the real one lacks, and can choose the wrong order."], "caution": "The crystal's structure or ground state is in some doubt; see the notes after the results.", "values": {"mean_charges_e": {"Mg": 0.82, "Zr": 0.63, "Co": -2.28}, "charges_of_unlike_sites_e": {"Mg1": 1.23, "Mg2": 0.42}, "mean_basin_volumes_Å3": {"Mg": 13.5, "Zr": 21.2, "Co": 28.7}}, "structure": {"cell": {"a": 3.136, "c": 7.814}, "sites": [["Mg", "1a", 0, 0, 0], ["Mg", "1b", 0.5, 0.5, 0.2903], ["Zr", "1a", 0, 0, 0.6025], ["Co", "1b", 0.5, 0.5, 0.7935]], "relaxed_in": "r²SCAN", "starting_structure": "a calculated one from the Alexandria database"}, "ground_state": {"method": "r²SCAN", "program": "our DFT code", "energy_above_hull_meV_per_atom": 105, "magnetic_order": "antiferromagnetic"}, "notes_on_the_results": {"notes": ["The remaining notes are on the crystal's structure and ground state.", "In its magnetic order, a distortion strains the crystal by up to 0.7%, which is averaged out in the structure that is given."]}, "run_times": {"this_property": ["Our DFT code, r²SCAN single point with Bader charges (8 atoms, 2,048 k-points, spin-polarised): 71 s on 16 vCPUs (AMD EPYC)."]}}